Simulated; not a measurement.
{"formula": "C12H13CdCl2N5", "space_group": "P-1", "property": "refractive index and optical absorption", "method": {"name": "r²SCAN+rVV10 by independent particles, moved to HSE06's gap, without excitons, local fields, phonons or spin–orbit coupling", "program": "dft", "known_error": "In our tests on 54 crystals with direct gaps over 1.2 eV, it missed the refractive index measured below the gap by 3% on average, while Abbe numbers were about a quarter too high, and absorption near the edge was often only half the measured."}, "notes": ["Local fields would lower the index and the absorption most for light polarised perpendicular to its chains.", "The onsets rest on HSE06's gap, which is too narrow in such halides, and leave out excitons, which lower a real edge and so take back part of that error. In our tests on five, that gap lay from 1.5 eV under the measured edge of absorption to 0.3 above it.", "Coordinates of k are in the reciprocal axes of the conventional cell.", "The remaining notes are on the crystal's structure and ground state.", "The gap in r²SCAN+rVV10 is typically 20 to 30% too narrow, by our tests."], "structure": {"cell": {"a": 7.454, "b": 9.585, "c": 10.071, "alpha": 76.3, "beta": 81.38, "gamma": 88.88}, "sites": [["Cd", "2i", 0.1302, 0.3998, 0.1512], ["C", "2i", 0.0004, 0.7291, 0.5179], ["C", "2i", 0.1576, 0.7978, 0.2717], ["C", "2i", 0.1879, 0.2364, 0.5105], ["C", "2i", 0.2347, 0.6555, 0.621], ["C", "2i", 0.2315, 0.076, 0.539], ["C", "2i", 0.2496, 0.8835, 0.9088], ["C", "2i", 0.2589, 0.0345, 0.884], ["C", "2i", 0.2987, 0.6969, 0.4838], ["C", "2i", 0.4022, 0.8026, 0.8897], ["C", "2i", 0.4266, 0.9705, 0.1848], ["C", "2i", 0.4335, 0.1212, 0.1574], ["C", "2i", 0.4197, 0.1116, 0.8366], ["N", "2i", 0.0497, 0.6755, 0.6411], ["N", "2i", 0.1483, 0.0573, 0.2183], ["N", "2i", 0.1501, 0.7437, 0.4193], ["N", "2i", 0.246, 0.9375, 0.2231], ["N", "2i", 0.2586, 0.1672, 0.1792], ["H", "2i", 0.0206, 0.8071, 0.2466], ["H", "2i", 0.1192, 0.8294, 0.9461], ["H", "2i", 0.1464, 0.0139, 0.6306], ["H", "2i", 0.1362, 0.0926, 0.9063], ["H", "2i", 0.2116, 0.2796, 0.5981], ["H", "2i", 0.2111, 0.0322, 0.4519], ["H", "2i", 0.2338, 0.7233, 0.2186], ["H", "2i", 0.2796, 0.2963, 0.421], ["H", "2i", 0.3078, 0.6097, 0.7052], ["H", "2i", 0.3729, 0.0607, 0.5551], ["H", "2i", 0.4319, 0.6939, 0.4259], ["H", "2i", 0.3978, 0.6864, 0.9127], ["H", "2i", 0.4257, 0.2273, 0.8223], ["Cl", "2i", 0.0971, 0.384, 0.905], ["Cl", "2i", 0.4025, 0.5146, 0.1933]], "relaxed_in": "r²SCAN+rVV10", "starting_structure": "a measured one from the Crystallography Open Database"}, "values": {"refractive_index_at_long_wavelengths": 1.78, "electronic_permittivity": 3.15, "refractive_index_at_589_nm": 1.82, "refractive_index_at_589_nm_by_polarisation": {"at 13° from c": 1.68, "at 24° from b": 1.82, "nearly perpendicular to the bc plane": 1.94}, "birefringence_at_long_wavelengths": 0.23, "birefringence_at_589_nm": 0.264, "abbe_number": 25, "onset_of_direct_absorption_at_1_per_μm_eV": 4.19, "onset_above_band_gap_eV": 0.14, "onset_of_direct_absorption_at_10_per_μm_eV": 4.48, "direct_absorption_at_589_nm_per_μm": 0, "efficiency_of_an_ideal_solar_cell_0.5_μm_thick_by_direct_absorption_percent": 0.0}, "ground_state": {"method": "r²SCAN+rVV10", "program": "dft", "energy_above_hull_meV_per_atom": 217, "magnetic_order": "none"}, "notes_on_the_results": {"notes": ["Every transition is moved up by 0.86 eV, which makes the least direct gap 4.05 eV, as in HSE06. That is also its band gap, to within 0.02 eV.", "The transition across r²SCAN+rVV10's least direct gap, at the zone-boundary point k = (0, 0.5, 0), is forbidden or nearly so: its Kane energy 2|p|²/m is under 0.01 eV. The first transition at that point whose mean Kane energy is 1 eV or more lies 0.94 eV higher.", "Some polarisation reaches 1 per μm at 4.13 eV, and at 4.90 eV all of them do, a spread of 0.77 eV. The first polarisation lies at 10° from b and the last at 22° from c, 84° apart.", "Up to 11 eV, the mean ε₂, smoothed by 0.1 eV, has 6 peaks, of which the lowest in energy and the most prominent are 2.0 at 4.6 eV, 2.7 at 5.2 eV, 3.0 at 7.0 eV and 2.5 at 8.7 eV."]}, "run_times": {"this_property": ["HSE06 single point with band energies (66 atoms, 8 k-points, bands at 5 k-points): 35 s on 32 vCPUs (AMD EPYC).", "r²SCAN+rVV10 single point with independent-particle optics (66 atoms, 32 k-points, 284 bands, k·p interpolation between the k-points): 55 s on 16 vCPUs (AMD EPYC).", "r²SCAN+rVV10 single point with independent-particle optics (66 atoms, 32 k-points, 1 k-point for the optics, 94 empty bands): 37 s on 16 vCPUs (AMD EPYC).", "Together these used 43 vCPU-minutes."]}}